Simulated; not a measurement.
{"formula": "C13H11FeNO", "space_group": "P-1", "property": "orbital make-up of the electronic states", "method": {"name": "r²SCAN+rVV10, with Löwdin's projections of the states", "program": "our DFT code", "known_error": "In our tests on 61 crystals, our DFT code and VASP agreed within 0.05 eV on a centre and 1 point on a share nine times in ten, but another choice of orbitals often changes a share by 10 to 60% of itself, and typically moves a centre by 0.1 eV, or by 0.3 for an early metal's d and 0.7 for a metal's p."}, "notes": ["Our DFT code projects the states on free atoms' orbitals, made orthogonal by Löwdin's method, and our own script averages over energy, so counts and shares are approximate.", "A shell's centre is the mean energy of the middle 80% of its filled states, over all its element's atoms, and its marks are the means around their 10% and 90% points. Its count includes its share of the bonds, so a formally empty shell has one too.", "What a shell has below the lowest energy that is counted, as in the 2s bands of N, O and F, is left out, so its count can be short.", "Energies are from the valence-band top, and states are counted down to −12 eV. A shell may have gaps between its marks, so its centre is a mean and needn't be a level. Weight in a distant band can pull a mark far out, and the centre too.", "The shares of the highest filled and the lowest empty state are means over any states that are degenerate with them. Those within 0.3 eV can differ, since a flatter band nearby can outweigh that state.", "The rest of the states lies in shells that aren't named, such as most elements' outer s, or in no orbital, as between the atoms. Most metals' empty p shells aren't projected on, so their neighbours' counts and shares take in part of that weight.", "The remaining notes are on the crystal's structure and ground state.", "In a crystal of molecules, the gap in r²SCAN+rVV10 was typically 35 to 45% narrower than by G₀W₀ in our tests."], "values": {"filled_shells": {"N 2p": {"electrons_per_atom": 3.5, "centre_eV": -3.71, "lower_mark_eV": -5.0, "upper_mark_eV": -2.2}, "H 1s": {"electrons_per_atom": 0.7, "centre_eV": -6.44, "lower_mark_eV": -9.6, "upper_mark_eV": -4.2}, "Fe 3d": {"electrons_per_atom": 6.7, "centre_eV": -0.57, "lower_mark_eV": -3.6, "upper_mark_eV": 0.0}, "C 2p": {"electrons_per_atom": 2.8, "centre_eV": -5.23, "lower_mark_eV": -9.4, "upper_mark_eV": -1.8}, "O 2p": {"electrons_per_atom": 4.6, "centre_eV": -3.8, "lower_mark_eV": -7.1, "upper_mark_eV": -1.1}}, "shares_within_0.3_eV_of_the_valence_band_top_percent": {"Fe 3d": 80, "C 2p": 15, "O 2p": 2, "N 2p": 1, "the rest": 2}, "shares_within_0.3_eV_of_the_conduction_band_bottom_percent": {"C 2p": 44, "Fe 3d": 32, "O 2p": 15, "H 1s": 3, "N 2p": 3, "the rest": 3}, "shares_of_the_highest_filled_state_percent": {"Fe 3d": 81, "C 2p": 16, "N 2p": 1, "O 2p": 1, "the rest": 1}, "shares_of_the_lowest_empty_state_percent": {"C 2p": 43, "Fe 3d": 32, "O 2p": 16, "H 1s": 3, "N 2p": 3, "the rest": 3}}, "structure": {"cell": {"a": 5.645, "b": 6.819, "c": 13.834, "alpha": 96.8, "beta": 99.26, "gamma": 105.46}, "sites": [["N", "2i", 0.1572, 0.3093, 0.026], ["H", "2i", -0.027, 0.2348, 0.6676], ["H", "2i", 0.0394, 0.8276, 0.7156], ["H", "2i", 0.1197, 0.6214, 0.5689], ["H", "2i", 0.114, 0.8637, 0.5394], ["H", "2i", 0.143, 0.9282, 0.2069], ["H", "2i", 0.1531, 0.4285, 0.8593], ["H", "2i", 0.1718, 1.0046, 0.9091], ["H", "2i", 0.2164, 0.5069, 0.2936], ["H", "2i", 0.2638, 0.7122, 0.4706], ["H", "2i", 0.3253, 0.8395, 0.0453], ["H", "2i", 0.3577, 0.2779, 0.5733], ["Fe", "2i", 0.4182, 0.1949, 0.7692], ["C", "2i", 0.165, 0.3225, 0.6999], ["C", "2i", 0.2285, 0.8943, 0.758], ["C", "2i", 0.2277, 0.7569, 0.5436], ["C", "2i", 0.2581, 0.4206, 0.8008], ["C", "2i", 0.3027, 0.3946, 0.0977], ["C", "2i", 0.2982, 0.9885, 0.8598], ["C", "2i", 0.3377, 0.9722, 0.2013], ["C", "2i", 0.3705, 0.3424, 0.6501], ["C", "2i", 0.4052, 0.5478, 0.2804], ["C", "2i", 0.4354, 0.9287, 0.1156], ["C", "2i", 0.4547, 0.9163, 0.7195], ["C", "2i", 0.4739, 0.4975, 0.1866], ["C", "2i", 0.4713, 0.8538, 0.6164], ["O", "2i", 0.3249, 0.1229, 0.4084]], "relaxed_in": "r²SCAN+rVV10", "starting_structure": "a measured one from the Crystallography Open Database"}, "ground_state": {"method": "r²SCAN+rVV10", "program": "our DFT code", "energy_above_hull_meV_per_atom": 240, "magnetic_order": "none"}, "run_times": {"this_property": ["Our DFT code, r²SCAN+rVV10 single point with density of states (54 atoms, 60 k-points, 495-point k-mesh for the density of states): 2.8 min on 16 vCPUs (Intel Xeon)."]}}